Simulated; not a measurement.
{"reaction": "[Cu(C₆H₁₅NO₃)(H₂O)]²⁺ + e⁻ ⇌ [Cu(C₆H₁₅NO₃)(H₂O)]⁺", "what": "Reduction of Cu(II) with 1 × triethanolamine, at a net charge of +2, to Cu(I), with no proton", "ligand": {"name": "triethanolamine", "as_a_neutral_molecule": "C₆H₁₅NO₃", "SMILES_without_its_movable_protons,_and_with_its_donors_numbered": "[N:1](CC[O-:2])(CC[O-:3])CC[O-:4]"}, "about": "An equilibrium in water at 25 °C and infinite dilution, of the sort that decides what wet etches, cleans and polishes dissolve and keep in solution. A complex here has one central atom, and is given in its lowest form found, with whatever number of bound waters that has. Ions and ligands are crossed to fill series, so many of these species would really precipitate, polymerise or react further, or form too slowly to be seen, and none of that is considered.", "series": ["Reduction of M(II) with 1 × triethanolamine, at a net charge of +2, to M(I), with no proton", "Reduction of Cu(II) with 1 × L, at a net charge of +2, to Cu(I), with no proton", "Reduction of Cu(II) with n × triethanolamine, at a net charge of +2, to Cu(I), with no proton", "Reduction of Cu(II) with 1 × triethanolamine, at a net charge of q, to Cu(I), with no proton"], "method": {"solvent": "There are two models of the water, both inside a continuum. The fuller one gives each solute 12 explicit outer waters, beyond any that are bound to its centre. The other has no outer waters. The continuum has no hydrogen bonds, and hydrates small or highly charged ions too weakly, so without outer waters a reaction that neutralises charge is often too favourable by many powers of ten.", "structures": "The learned potential OrbMol-v2, with a cheap continuum and corrections from DFT, searched the number of bound waters, the donors, the protons' places, the shape and the conformation. The lowest forms were then relaxed in B3LYP-D4 by PySCF, in C-PCM water with SMD's radii, with def2-SVP on H to F, def2-TZVP on heavier atoms (less the main groups' f functions), and diffuse functions on N, chalcogens and halogens. They were ranked by their free energy in ωB97M-V, the main method, less 8 kJ/mol for each bound water, which is our estimate of its gain from outer waters. The lowest was given outer waters, as were any close second and any likely form with one or two more bound waters, which may last only among outer ones. The lowest of those was then taken, by that method and the potential's vibrations, or by DFT's own where those were in doubt. It's used in every method. The model with no outer waters uses the form from which that cluster was begun, which needn't be its own lowest. Except under its clusters, a species is described below as it is with no outer waters.", "outer_waters": "The learned potential searched about 250 arrangements of the outer waters on that form, and B3LYP-D4 relaxed the whole of the likeliest cluster in which the solute keeps its protons and ligands. Its vibrations are from one-sided differences of DFT's forces, less the potential's estimate of their anharmonic error. A solute X has the chemical potential of X(H₂O)₁₂, less that of (H₂O)₁₂ at a twelfth of the liquid's concentration. One minimum so stands for the liquid's many arrangements. Bound waters may come off as it relaxes, which leaves more than 12 outer ones, and those further ones are subtracted at water's own chemical potential. The solute's conformation isn't searched again among the waters, so it may keep an inner hydrogen bond that they would really open. A free ligand, or an ion with only water's ligands, usually has the mean of two or three independent searches. Any CCSD(T) value with outer waters is ωB97M-V's, plus what CCSD(T) changes in the reaction without them, in which each proton is for this counted as H₃O⁺ less H₂O. There is none if a species has another form among the waters.", "free_energies": "All methods share the terms for nuclear motion: a rigid rotor with B3LYP-D4's unscaled harmonic vibrations, from differences of its forces, with Grimme's free-rotor entropy for modes under about 100 cm⁻¹. Small imaginary wavenumbers, which waters' nearly free turns often give, count as real. The terms include the spin's multiplicity and the symmetry number, which for a complex and its clusters is that of its donors on the nearest ideal polyhedron, halved if it's chiral and its ligand isn't. A linear complex has the whole molecule's, if that is larger. Other forms, conformers and orbital degeneracy aren't counted. Solutes are at 1 mol/L, and water is the pure liquid.", "energies": "Final energies are single points by PySCF, in the def2-TZVPD basis with density fitting, in SMD's continuum of water at 25 °C, with SMD18's radii for Br and I and at least 2 Å for each metal. Elements past Kr have def2's scalar-relativistic core potentials, and there is no other relativity, no spin–orbit coupling and no counterpoise correction. The second continuum is C-PCM, with 1.2 times the van der Waals radii (1.32 Å for H, and at least 2.4 Å for metals) and no surface tensions. The values in a vacuum are on the same structures. There most ions with two or more negative charges don't bind their last electrons, which only the basis holds in. Open shells are unrestricted. Several fillings of the centre's open shell were tried where its levels lie close.", "water": "With outer waters, a water molecule's chemical potential is the step from (H₂O)₁₂ to (H₂O)₁₃, by the means of about 16 searches of each. Without them, it's that of one molecule in the continuum, at 55.34 mol/L.", "protons": "With outer waters, the proton's chemical potential is calculated, as the step from (H₂O)₁₂ to H⁺(H₂O)₁₂. Without them it isn't calculated: its hydration free energy is −1112.5 kJ/mol, which Tissandier and colleagues derived from measurements (as given by Kelly, Cramer and Truhlar, J. Phys. Chem. B 111, 408).", "electrons": "The electron is at the standard hydrogen electrode, with H₂ gas at 1 bar calculated in the same method.", "properties": "Charges, spins and Wiberg's bond orders are of ωB97M-V's orbitals in SMD, in intrinsic atomic orbitals that are built on the free atoms' Hartree–Fock orbitals. The frontier levels are that calculation's too, where the lowest empty one is often a diffuse state, and the dipole is about the centre of mass.", "tests": "Of 464 species that were searched again with twice the starts, 13 came out over 14 kJ/mol lower with outer waters, which is 2.5 powers of ten in a constant, and 13 as much higher. The largest fall was 25 kJ/mol. Of 925 searches of outer waters on ions that had several, 1 ended over 25 kJ/mol above their middle one, or the lower of two. Such a stray is left out, but wouldn't be noticed in a complex with a ligand, which nearly always has only one. In 189 reactions with no outer waters, ωB97M-V/def2-QZVPPD was 2.9 kJ/mol from the main method on average (4.2% of their free energies' mean size). In 189 reactions with no outer waters, ωB97M-V by Psi4 was 0.9 kJ/mol from the main method on average (1.3% of their free energies' mean size).", "runs": "The runs below include those on rival forms, whose warnings needn't apply to the forms that are used."}, "doubts": ["Some of these results are doubtful; see the notes after them."], "results": [{"model": "with 12 outer waters", "equation": "[Cu(C₆H₁₅NO₃)(H₂O)]²⁺ + e⁻ ⇌ [Cu(C₆H₁₅NO₃)(H₂O)]⁺", "known_error": "Against 76 potentials that were measured, or follow from measured constants, ωB97M-V's values with 12 outer waters were 0.20 V off on average (34% of their mean size), with a mean error of +0.12. The other methods' average misses were: PBE0-D3(BJ) 0.19, r²SCAN-D4 0.31, CCSD(T) 0.08 (on 12). Between like-charged cases that differ only in the ion or the ligand, the 104 changes were off by 35% of their measured mean size, and 96% of the 83 of 0.2 V or more had the right sign. Within one oxidation state, the 46 changes were off by 14% of their measured mean size, and 100% of the 35 of 0.2 V or more had the right sign. The check of ωB97M-V, whose marks were 0.3 V, 50% and 85%, was passed. For the 13 with this case's charges, the mean error was +0.08, with a standard deviation of 0.17. For the 12 with this ion, the mean error was −0.09, with a standard deviation of 0.09. Too few have this ligand to give an error for those.", "scatter": "Independent searches of one solute's outer waters scatter by about 6 kJ/mol, which here is a standard deviation of about 0.08 in the value.", "standard potential against the hydrogen electrode, in V": {"ωB97M-V": 0.04, "PBE0-D3(BJ)": -0.05, "r²SCAN-D4": -0.28}, "agreement": "The 3 methods differ in sign, and span 0.32. They share the structures and the model of the water, whose errors aren't in that spread."}, {"model": "with no outer waters", "equation": "[Cu(C₆H₁₅NO₃)(H₂O)]²⁺ + e⁻ ⇌ [Cu(C₆H₁₅NO₃)(H₂O)]⁺", "known_error": "Against 76 potentials that were measured, or follow from measured constants, ωB97M-V's values with no outer waters were 0.47 V off on average (83% of their mean size), with a mean error of +0.43. The other methods' average misses were: PBE0-D3(BJ) 0.36, r²SCAN-D4 0.27, LC-ωPBE-D3(BJ) 0.44, CCSD(T) 0.29 (on 12). Between like-charged cases that differ only in the ion or the ligand, the 104 changes were off by 29% of their measured mean size, and 99% of the 83 of 0.2 V or more had the right sign. Within one oxidation state, the 46 changes were off by 18% of their measured mean size, and 100% of the 35 of 0.2 V or more had the right sign. The check of ωB97M-V, whose marks were 0.3 V, 50% and 85%, was missed. For the 13 with this case's charges, the mean error was +0.54, with a standard deviation of 0.17. For the 12 with this ion, the mean error was +0.38, with a standard deviation of 0.18. Too few have this ligand to give an error for those.", "standard potential against the hydrogen electrode, in V": {"ωB97M-V": 0.37, "PBE0-D3(BJ)": 0.14, "r²SCAN-D4": -0.07, "LC-ωPBE-D3(BJ)": 0.28}, "agreement": "The 4 methods differ in sign, and span 0.44, or 119% of ωB97M-V's value. They share the structures and the model of the water, whose errors aren't in that spread.", "in_another_continuum": {"ωB97M-V in C-PCM": 0.65}}], "free_energy's_parts_kJ_per_mol, with H₂ as the reductant": {"ωB97M-V energy in a vacuum": 538.0, "ωB97M-V SMD solvation": 567.7, "the protons' cited hydration": -1112.5, "B3LYP-D4 nuclear motion, with spin and symmetry": -28.6, "total with no outer waters": -35.4, "ωB97M-V change to the model with outer waters": 31.5, "total with 12 outer waters": -3.9}, "species": [{"species": "[Cu(C₆H₁₅NO₃)(H₂O)]²⁺", "spin": "doublet", "spins_tried": ["doublet"], "ωB97M-V_⟨S²⟩": 0.752, "coordination_number": 5, "shape": "trigonal bipyramidal", "opposite_each_other": ["H₂O and amine N of C₆H₁₅NO₃"], "bonds_to_the_centre": [{"donor": "amine N of C₆H₁₅NO₃", "B3LYP-D4_lengths_Å": [2.023], "ωB97M-V_bond_orders": [0.31]}, {"donor": "alcohol OH of C₆H₁₅NO₃", "B3LYP-D4_lengths_Å": [2.081, 2.095, 2.115], "ωB97M-V_bond_orders": [0.14, 0.13, 0.12]}, {"donor": "H₂O", "B3LYP-D4_lengths_Å": [1.991], "ωB97M-V_bond_orders": [0.18]}], "ωB97M-V_charges_e": {"Cu": 1.39, "C₆H₁₅NO₃": 0.5, "H₂O": 0.12}, "ωB97M-V_spin_on_the_centre": 0.72, "the_ligands'_movable_protons_are_on": {"alcohol O, bound to the centre": 3}, "most_positive_proton": {"on": "O", "ωB97M-V_charge_e": 0.448, "B3LYP-D4_bond_length_Å": 0.973}, "ωB97M-V_levels_eV": {"highest filled": -10.463, "lowest empty": -1.304}, "ωB97M-V_dipole_D": 2.76, "ωB97M-V_SMD_solvation_energy_kJ_per_mol": -807.1, "B3LYP-D4_zero_point_energy_kJ_per_mol": 659.1, "symmetry_number": 3, "searched": {"relaxations by the learned potential": 264, "constitutions ranked by DFT": 28, "forms that DFT began to relax": 9}, "other_forms": [{"form": "[Cu(C₆H₁₅NO₃)(H₂O)₂]²⁺", "spin": "doublet", "shape": "octahedral", "donors": {"amine N of C₆H₁₅NO₃": 1, "alcohol OH of C₆H₁₅NO₃": 3, "H₂O": 2}, "the_ligands'_movable_protons_are_on": {"alcohol O, bound to the centre": 3}, "free_energy_above_it_with_no_outer_waters_kJ_per_mol": {"ωB97M-V": -0.3, "PBE0-D3(BJ)": 4.2, "r²SCAN-D4": 2.0, "LC-ωPBE-D3(BJ)": 7.1}}, {"form": "[Cu(C₆H₁₅NO₃)(H₂O)₃]²⁺", "spin": "doublet", "shape": "octahedral", "donors": {"amine N of C₆H₁₅NO₃": 1, "alcohol OH of C₆H₁₅NO₃": 2, "H₂O": 3}, "the_ligands'_movable_protons_are_on": {"alcohol O, bound to the centre": 2, "alcohol O": 1}, "free_energy_above_it_with_no_outer_waters_kJ_per_mol": {"ωB97M-V": 18.8, "PBE0-D3(BJ)": 20.2, "r²SCAN-D4": 16.7, "LC-ωPBE-D3(BJ)": 30.2}}], "B3LYP-D4_harmonic_wavenumbers_cm⁻¹": "111i 56 60 104 124 133 204 206 215 254 266 277 304 311 328 396 405 409 438 463 499 503 507 556 593 601 680 756 874 877 904 920 927 1010 1014 1033 1051 1060 1065 1073 1119 1146 1204 1212 1226 1258 1266 1286 1302 1317 1354 1375 1386 1389 1414 1436 1438 1451 1453 1460 1468 1480 1486 1588 3065 3069 3071 3073 3076 3094 3130 3132 3141 3148 3152 3161 3729 3753 3761 3765 3800", "B3LYP-D4_atoms_Å": "Cu 0.000 0.000 0.000; N 1.542 -1.083 -0.736; C 0.963 -2.073 -1.692; C -0.175 -1.467 -2.486; O -1.094 -0.916 -1.515; C 2.457 -0.121 -1.420; C 2.575 1.173 -0.642; O 1.226 1.643 -0.427; C 2.201 -1.753 0.424; C 1.172 -2.211 1.441; O 0.302 -1.106 1.778; H 1.753 -2.441 -2.365; H 0.586 -2.924 -1.111; H 0.164 -0.667 -3.161; H -0.678 -2.246 -3.076; H 3.447 -0.585 -1.552; H 2.045 0.091 -2.414; H 3.140 1.911 -1.229; H 3.071 1.033 0.330; H 2.879 -1.030 0.896; H 2.804 -2.602 0.064; H 1.668 -2.587 2.346; H 0.518 -2.999 1.044; O -1.461 1.102 0.783; H -2.222 0.589 1.106; H 1.215 2.386 0.198; H -1.833 1.778 0.189; H 0.708 -0.561 2.473; H -1.780 -0.384 -1.951", "forms_compared_with_outer_waters": {"about": "Each is from its own search, and as DFT left it. Their free energies are by ωB97M-V and the learned potential's vibrations, and are unsure by about 10 kJ/mol. ", "forms": [{"form": "[Cu(C₆H₁₅NO₃)(H₂O)]²⁺", "spin": "doublet", "shape": "trigonal bipyramidal", "donors": {"amine N of C₆H₁₅NO₃": 1, "alcohol OH of C₆H₁₅NO₃": 3, "H₂O": 1}, "the_ligands'_movable_protons_are_on": {"alcohol O, bound to the centre": 3}, "free_energy_kJ_per_mol": 0}, {"form": "[Cu(C₆H₁₅NO₃)(H₂O)₂]²⁺", "spin": "doublet", "shape": "octahedral", "donors": {"amine N of C₆H₁₅NO₃": 1, "alcohol OH of C₆H₁₅NO₃": 3, "H₂O": 2}, "the_ligands'_movable_protons_are_on": {"alcohol O, bound to the centre": 3}, "free_energy_kJ_per_mol": 1}, {"form": "[Cu(C₆H₁₅NO₃)(H₂O)₃]²⁺", "spin": "doublet", "shape": "octahedral", "donors": {"amine N of C₆H₁₅NO₃": 1, "alcohol OH of C₆H₁₅NO₃": 2, "H₂O": 3}, "the_ligands'_movable_protons_are_on": {"alcohol O, bound to the centre": 2, "alcohol O": 1}, "free_energy_kJ_per_mol": 8}]}, "its_clusters_with_outer_waters": [{"hydrogen_bonds_given_to_the_outer_waters": 5, "hydrogen_bonds_taken_from_them": 3, "ωB97M-V_charge_on_them_e": 0.38, "B3LYP-D4_bonds_to_the_centre_Å": {"amine N of C₆H₁₅NO₃": [2.03], "alcohol OH of C₆H₁₅NO₃": [2.059, 2.107, 2.125], "H₂O": [1.956]}, "ωB97M-V_chemical_potential_less_that_with_no_outer_waters_kJ_per_mol": -39.1}], "the_first_cluster's_B3LYP-D4_atoms_Å": "Cu 0.000 0.000 0.000; N 1.599 -1.150 -0.494; C 1.127 -2.119 -1.526; C 0.133 -1.466 -2.468; O -0.881 -0.868 -1.647; C 2.638 -0.230 -1.035; C 2.715 1.049 -0.227; O 1.388 1.600 -0.170; C 2.052 -1.842 0.748; C 0.865 -2.194 1.630; O 0.067 -1.019 1.843; H 1.989 -2.521 -2.080; H 0.636 -2.952 -1.007; H 0.606 -0.695 -3.096; H -0.311 -2.229 -3.125; H 3.615 -0.740 -1.049; H 2.368 0.014 -2.070; H 3.397 1.757 -0.722; H 3.077 0.872 0.796; H 2.715 -1.162 1.296; H 2.631 -2.741 0.482; H 1.218 -2.591 2.593; H 0.215 -2.946 1.162; O -1.528 1.146 0.420; H -2.381 0.663 0.622; H 1.341 2.335 0.512; H -1.740 1.797 -0.318; H 0.468 -0.461 2.594; H -1.492 -0.278 -2.183; O 0.944 0.292 3.879; H 1.636 0.982 3.726; H 0.142 0.770 4.190; O 0.489 3.245 -2.235; H 0.972 4.079 -2.133; H 0.883 2.640 -1.565; O -1.312 3.117 2.311; H -1.965 3.736 1.911; H -1.356 2.340 1.703; O -2.385 -0.923 3.278; H -2.160 -0.103 3.774; H -1.566 -1.119 2.775; O 1.246 3.534 1.615; H 0.295 3.521 1.911; H 1.417 4.423 1.271; O -2.480 0.731 -2.996; H -3.394 0.409 -3.031; H -2.512 1.561 -2.468; O -1.508 1.457 4.465; H -1.784 1.844 5.309; H -1.550 2.183 3.795; O -3.772 -0.001 1.192; H -4.156 -0.730 0.681; H -3.369 -0.410 2.011; O 2.861 2.185 3.370; H 3.077 2.716 4.151; H 2.342 2.783 2.782; O -3.215 4.341 0.687; H -3.950 3.709 0.903; H -3.611 5.226 0.696; O -5.057 2.452 1.346; H -4.650 1.555 1.292; H -5.842 2.408 0.779; O -2.084 2.947 -1.411; H -1.186 3.252 -1.691; H -2.466 3.614 -0.796"}, {"species": "[Cu(C₆H₁₅NO₃)(H₂O)]⁺", "spin": "singlet", "coordination_number": 4, "shape": "irregular, and nearest to tetrahedral", "bonds_to_the_centre": [{"donor": "amine N of C₆H₁₅NO₃", "B3LYP-D4_lengths_Å": [2.139], "ωB97M-V_bond_orders": [0.12]}, {"donor": "alcohol OH of C₆H₁₅NO₃", "B3LYP-D4_lengths_Å": [2.203, 2.25], "ωB97M-V_bond_orders": [0.09, 0.08]}, {"donor": "H₂O", "B3LYP-D4_lengths_Å": [2.047], "ωB97M-V_bond_orders": [0.15]}], "ωB97M-V_charges_e": {"Cu": 0.72, "C₆H₁₅NO₃": 0.27, "H₂O": 0.02}, "the_ligands'_movable_protons_are_on": {"alcohol O": 1, "alcohol O, bound to the centre": 2}, "most_positive_proton": {"on": "O", "ωB97M-V_charge_e": 0.425, "B3LYP-D4_bond_length_Å": 0.97}, "ωB97M-V_levels_eV": {"highest filled": -8.112, "lowest empty": 0.665}, "ωB97M-V_dipole_D": 2.92, "ωB97M-V_SMD_solvation_energy_kJ_per_mol": -239.4, "B3LYP-D4_zero_point_energy_kJ_per_mol": 651.2, "symmetry_number": 1, "searched": {"relaxations by the learned potential": 264, "constitutions ranked by DFT": 22, "forms that DFT began to relax": 9}, "other_forms": [{"form": "[Cu(C₆H₁₅NO₃)(H₂O)₂]⁺", "spin": "singlet", "shape": "tetrahedral", "donors": {"amine N of C₆H₁₅NO₃": 1, "alcohol OH of C₆H₁₅NO₃": 1, "H₂O": 2}, "the_ligands'_movable_protons_are_on": {"alcohol O, bound to the centre": 1, "alcohol O": 2}, "free_energy_above_it_with_no_outer_waters_kJ_per_mol": {"ωB97M-V": 23.4, "PBE0-D3(BJ)": 24.1, "r²SCAN-D4": 20.9, "LC-ωPBE-D3(BJ)": 28.1}}, {"form": "[Cu(C₆H₁₅NO₃)]⁺", "spin": "singlet", "shape": "tetrahedral", "donors": {"amine N of C₆H₁₅NO₃": 1, "alcohol OH of C₆H₁₅NO₃": 3}, "the_ligands'_movable_protons_are_on": {"alcohol O, bound to the centre": 3}, "free_energy_above_it_with_no_outer_waters_kJ_per_mol": {"ωB97M-V": 13.3, "PBE0-D3(BJ)": 16.5, "r²SCAN-D4": 22.4, "LC-ωPBE-D3(BJ)": 13.3}}], "B3LYP-D4_harmonic_wavenumbers_cm⁻¹": "42 52 72 82 101 137 158 160 194 211 232 264 269 307 321 332 336 343 396 405 411 434 531 549 556 577 760 821 859 875 898 920 924 1016 1030 1045 1056 1073 1078 1090 1121 1141 1202 1215 1235 1265 1271 1311 1315 1324 1365 1386 1387 1397 1420 1436 1437 1450 1453 1458 1463 1476 1483 1573 3002 3012 3027 3044 3050 3052 3096 3099 3103 3118 3126 3126 3358 3775 3792 3793 3802", "B3LYP-D4_atoms_Å": "Cu 0.000 0.000 0.000; N 0.324 0.322 2.090; C 1.723 0.117 2.538; C 2.460 -1.058 1.905; O 2.949 -0.796 0.583; C -0.577 -0.643 2.762; C -1.943 -0.751 2.106; O -1.762 -1.106 0.725; C -0.094 1.721 2.346; C 0.323 2.663 1.232; O -0.323 2.227 0.023; H 1.736 -0.013 3.637; H 2.295 1.030 2.321; H 3.308 -1.323 2.557; H 1.815 -1.944 1.819; H -0.097 -1.631 2.736; H -0.714 -0.373 3.826; H -2.503 0.195 2.171; H -2.524 -1.530 2.624; H 0.316 2.082 3.306; H -1.188 1.754 2.429; H 0.003 3.687 1.483; H 1.415 2.663 1.090; O 1.226 -0.722 -1.472; H 3.575 -0.056 0.611; H -2.602 -1.010 0.253; H 0.046 2.709 -0.733; H 1.991 -0.876 -0.860; H 0.978 -1.594 -1.816", "its_clusters_with_outer_waters": [{"hydrogen_bonds_given_to_the_outer_waters": 5, "hydrogen_bonds_taken_from_them": 4, "ωB97M-V_charge_on_them_e": 0.13, "B3LYP-D4_bonds_to_the_centre_Å": {"amine N of C₆H₁₅NO₃": [2.078], "alcohol OH of C₆H₁₅NO₃": [2.339, 2.377], "H₂O": [2.032]}, "ωB97M-V_chemical_potential_less_that_with_no_outer_waters_kJ_per_mol": -14.6}], "the_first_cluster's_B3LYP-D4_atoms_Å": "Cu 0.000 0.000 0.000; N -0.001 0.625 1.982; C 1.359 0.686 2.572; C 2.238 -0.540 2.357; O 2.517 -0.812 0.992; C -0.843 -0.335 2.737; C -2.169 -0.655 2.065; O -1.948 -1.141 0.742; C -0.600 1.984 1.999; C -0.119 2.861 0.857; O -0.501 2.253 -0.382; H 1.277 0.861 3.662; H 1.873 1.557 2.145; H 3.175 -0.367 2.915; H 1.777 -1.448 2.772; H -0.274 -1.267 2.849; H -1.045 0.052 3.754; H -2.821 0.229 2.020; H -2.684 -1.417 2.675; H -0.387 2.484 2.961; H -1.690 1.888 1.917; H -0.585 3.855 0.955; H 0.974 2.993 0.877; O 0.528 -0.922 -1.732; H 2.931 -0.027 0.541; H -2.720 -0.877 0.170; H 0.019 2.654 -1.131; H 1.066 -1.697 -1.426; H -0.237 -1.343 -2.198; O 3.551 1.279 -0.341; H 4.530 1.231 -0.422; H 3.199 1.163 -1.252; O -4.605 2.570 1.583; H -4.078 2.546 0.756; H -5.032 1.687 1.612; O 2.262 0.889 -2.786; H 2.684 0.605 -3.610; H 1.620 0.178 -2.539; O -0.983 -3.525 -0.196; H -0.009 -3.415 -0.203; H -1.319 -2.713 0.255; O -4.081 -1.700 -3.008; H -3.146 -2.018 -2.958; H -4.123 -1.161 -3.812; O 0.969 3.244 -2.384; H 1.454 2.426 -2.655; H 0.437 3.496 -3.155; O 1.784 -2.924 -0.427; H 2.154 -2.224 0.176; H 2.532 -3.462 -0.726; O 6.333 1.152 -0.414; H 6.671 0.277 -0.663; H 6.741 1.759 -1.052; O -1.486 -2.511 -2.671; H -1.364 -3.002 -1.812; H -1.166 -3.112 -3.362; O -4.013 -0.265 -0.690; H -3.733 0.664 -0.873; H -4.094 -0.724 -1.563; O -3.150 2.319 -0.826; H -2.164 2.330 -0.706; H -3.340 2.917 -1.564; O -5.754 -0.030 1.404; H -5.177 -0.219 0.624; H -5.431 -0.621 2.100"}], "notes_on_the_results": {"doubts": ["[Cu(C₆H₁₅NO₃)(H₂O)]²⁺: It has an imaginary wavenumber of 111i cm⁻¹, which was counted as real, so it may not be a minimum."]}, "run_times": ["a search by a learned potential (OrbMol-v2, with a cheap continuum), with single points and forces by B3LYP-D4 in C-PCM water in PySCF, 2 runs (38 to 41 atoms): 798 to 1,738 s each on 16 vCPUs (AMD EPYC).", "relaxation of the likeliest forms by B3LYP-D4 in C-PCM water, in PySCF, 3 runs (29 to 38 atoms): 300 to 1,448 s each on 16 vCPUs (Intel Xeon).", "a search by a learned potential (OrbMol-v2, with a cheap continuum), with single points by B3LYP-D4 in C-PCM water in PySCF (3 atoms): 18 s on 8 vCPUs (AMD EPYC).", "relaxation of the likeliest forms by B3LYP-D4 in C-PCM water, in PySCF (3 atoms): 17 s on 4 vCPUs (AMD EPYC).", "vibrations by B3LYP-D4 in C-PCM water, in PySCF, 2 runs (2 to 3 atoms): 5 to 7 s each on 4 vCPUs (AMD EPYC).", "def2-TZVPD single points in PySCF, in four functionals in SMD water, and in ωB97M-V also in C-PCM and a vacuum, 3 runs (2 to 26 atoms): 5 to 1,261 s each on 4 vCPUs (AMD EPYC, Intel Xeon).", "def2-TZVPD single points in PySCF, in four functionals in SMD water, and in ωB97M-V also in C-PCM and a vacuum, 7 runs (29 to 38 atoms): 794 to 1,985 s each on 8 vCPUs (AMD EPYC, Intel Xeon).", "vibrations by B3LYP-D4 in C-PCM water, in PySCF, 2 runs (32 to 35 atoms): 1,026 to 1,192 s each on 32 vCPUs (AMD EPYC, Intel Xeon).", "vibrations by B3LYP-D4 in C-PCM water, in PySCF, 4 runs (26 to 32 atoms): 695 to 1,380 s each on 16 vCPUs (AMD EPYC).", "a search of outer waters by a learned potential (OrbMol-v2, with a cheap continuum), 4 runs (65 to 71 atoms): 865 to 1,316 s each on 32 vCPUs (AMD EPYC, Intel Xeon).", "relaxation with outer waters by B3LYP-D4 in C-PCM water, in PySCF, 4 runs (65 to 71 atoms): 707 to 2,246 s each on 32 vCPUs (AMD EPYC).", "def2-TZVPD single points in PySCF, in three functionals in SMD water, 4 runs (65 to 71 atoms): 1,145 to 2,261 s each on 32 vCPUs (AMD EPYC, Intel Xeon).", "vibrations with outer waters by B3LYP-D4 in C-PCM water, in PySCF, 8 runs (65 atoms): 1,804 to 2,671 s each on 32 vCPUs (AMD EPYC, Intel Xeon).", "relaxation by B3LYP-D4 in C-PCM water, in PySCF (2 atoms): 17 s on 4 vCPUs (AMD EPYC)."]}